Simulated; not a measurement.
{"formula": "SrPtSn3", "space_group": "I4mm", "property": "relaxed structure and formation energy", "method": {"name": "r²SCAN", "program": "our DFT code", "known_error": "On alloys and other crystals with few anions or none in our tests, it missed measured formation enthalpies by 0.05 eV per atom and volumes by 1.5% on average. Its competing phases and elements may have used one too. Put on one zero, their energies agreed within 0.13 meV per atom in nine of ten, but about one magnetic run in fifty ended in another state."}, "notes": ["A learned potential took the relaxation's first steps, and DFT finished it. No distortion of lower symmetry was looked for, except any that an order of spins or orbitals brings, so the crystal may be unstable against one.", "The values with spin–orbit coupling rest on a further run, with no atom moved. All the others leave it out. In our tests on six compounds, our DFT code and VASP differed by 0.01 eV per atom on average in the coupling's effect on the formation energy.", "The hull is built from a list of measured and predicted phases of these elements, in the same method. Most of those were relaxed by a learned potential and then loosely by DFT, which in a few left the potential's cell as it was.", "In our tests the cohesive energies of 22 transition metals missed by 0.4 eV per atom on average, and a compound carries its elements' errors in proportion.", "The states at the Fermi level are averaged over about 0.1 eV.", "A label such as Sn1 counts that element's sites, in the structure's order.", "The formation energy is relative to fcc Sr (ferromagnetic in r²SCAN, unlike the real metal; the moments lower that metal by about 8 meV per Sr atom), fcc Pt and grey Sn.", "Our list of phases has no other structure of this formula, so none was compared.", "r²SCAN puts grey tin, the reference for Sn, about 0.1 eV per atom too far below white tin, the metal (against the real difference in Mehl et al., arXiv:2010.07168). So a metal's formation energy can be about 0.1 eV too high for each Sn atom, as our fit to measured intermetallics also finds, with a wide scatter. That changes its energy above the hull only where elemental Sn is a competing phase."], "values": {"formation_energy_eV_per_atom": -0.648, "energy_above_hull_meV_per_atom": 0, "cohesive_energy_eV_per_atom": 4.1, "band_gap_eV": 0.0, "states_at_fermi_level_per_eV_per_atom": 0.33, "unenhanced_sommerfeld_coefficient_mJ_per_K2_per_mol_of_atoms": 0.79, "density_g_per_cm3": 8.07, "volume_Å3_per_atom": 26.28, "magnetic_order": "none", "formation_energy_with_spin_orbit_eV_per_atom": -0.637, "band_gap_with_spin_orbit_eV": 0.0, "states_at_fermi_level_with_spin_orbit_per_eV_per_atom": 0.31, "dimensions_of_bonding": 3, "is_polar": true, "nearest_neighbours_Å": {"Pt–Sn": 2.6, "Sr–Sn": 3.55}, "neighbours": {"Sr": "12 Sn (4 at 3.55, 4 at 3.68 and 4 at 3.71 Å) and 5 Pt (4 at 3.82 and 1 at 3.91 Å)", "Pt": "5 Sn (1 at 2.60 and 4 at 2.68 Å) and 5 Sr (4 at 3.82 and 1 at 3.91 Å)", "Sn1": "1 Pt at 2.60 Å, 4 Sn at 3.05 Å and 4 Sr at 3.55 Å", "Sn2": "2 Pt at 2.68 Å (130° apart), 6 Sn (2 at 3.05 and 4 at 3.43 Å) and 4 Sr (2 at 3.68 and 2 at 3.71 Å) [distorted cuboctahedron]"}, "lowest_mixture_of_other_formulas": [{"formula": "SrPtSn2", "space_group": "Cmcm", "share_of_atoms": 0.8, "formation_energy_eV_per_atom": -0.806, "structure_is_by_analogy": true}, {"formula": "Sn", "share_of_atoms": 0.2}], "energy_above_that_mixture_meV_per_atom": -3}, "structure": {"cell": {"a": 4.851, "c": 11.167}, "sites": [["Sr", "2a", 0, 0, 0], ["Pt", "2a", 0, 0, 0.3502], ["Sn", "2a", 0, 0, 0.5832], ["Sn", "4b", 0, 0.5, 0.2481]], "relaxed_in": "r²SCAN", "before_relaxation": {"source": "a calculated one from the Alexandria database", "space_group": "I4mm", "cell": {"a": 4.862, "c": 11.364}, "sites": [["Sr", "2a", 0, 0, 0], ["Pt", "2a", 0, 0, 0.3556], ["Sn", "2a", 0, 0, 0.5866], ["Sn", "4b", 0, 0.5, 0.2515]]}}, "notes_on_the_results": {"notes": ["The relaxed crystal is itself among the listed phases, one built by analogy with a form of SrPdSn₃.", "No moments survive from a start with parallel spins."]}, "run_times": {"relaxation_and_ground_state": ["The learned potential PET-MAD, first guess at the structure, which DFT may not use (5 atoms): 15 s on 4 vCPUs (AMD EPYC).", "Our DFT code, r²SCAN single point, 4 runs (5 atoms): from 8 s (256 k-points, light settings) to 18 s (800 k-points) on 4 vCPUs (AMD EPYC), summing to 48 s.", "Our DFT code, r²SCAN relaxation (5 atoms, 288 k-points, 5 steps): 21 s on 4 vCPUs (AMD EPYC).", "Our DFT code, r²SCAN single point with band energies (5 atoms, 400 k-points, bands at 153 k-points): 29 s on 4 vCPUs (AMD EPYC).", "Our DFT code, r²SCAN single point with density of states (5 atoms, 147 k-points, 1,176-point k-mesh for the density of states): 18 s on 4 vCPUs (AMD EPYC).", "Our DFT code, r²SCAN+SOC single point with density of states (5 atoms, 147 k-points, 1,176-point k-mesh for the density of states): 19 s on 16 vCPUs (AMD EPYC).", "Together these used 14 vCPU-minutes."]}}